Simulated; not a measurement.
{"formula": "BaGd2ZnO5", "space_group": "Pnma", "property": "relaxed structure and ground state", "method": {"name": "PBE", "program": "dft", "in_general": "The crystal is relaxed with density functional theory in a plane-wave PAW code, using PBE, a GGA functional, with spin. DFT starts from a learned potential's guess (PET-MAD or PET-OMat) where that lies near the starting structure, and from the starting structure too where the guess goes far. A few collinear magnetic orders are tried wherever a moment survives, and the relaxation keeps the starting symmetry unless such an order lowers it. All this is at 0 K, for perfectly ordered crystals, without zero-point energy, spin–orbit coupling, a Hubbard U or long-range dispersion forces."}, "values": {"volume_Å3_per_atom": 14.61, "density_g_per_cm3": 7.54, "formation_energy_eV_per_atom": -2.807, "band_gap_eV": 2.7, "least_direct_gap_eV": 2.76, "magnetic_order": "ferrimagnetic", "net_spin_moment_μB_per_formula_unit": 0.0, "largest_atomic_spin_moment_μB": 6.8}, "structure": {"cell": {"a": 12.551, "b": 5.805, "c": 7.218}, "sites": [["Ba", "4c", 0.1003, 0.25, 0.077], ["Gd", "4c", 0.2078, 0.25, 0.6173], ["Gd", "4c", 0.4255, 0.25, 0.898], ["Zn", "4c", 0.3504, 0.25, 0.3079], ["O", "4c", 0.4016, 0.25, 0.5696], ["O", "8d", 0.0658, 0.5037, 0.6655], ["O", "8d", 0.2243, 0.0028, 0.354]], "relaxed_in": "PBE", "starting_structure": "a measured one from the Crystallography Open Database", "before_relaxation": {"space_group": "Pnma", "cell": {"a": 12.497, "b": 5.776, "c": 7.16}, "sites": [["Ba", "4c", 0.0994, 0.25, 0.0758], ["Gd", "4c", 0.2075, 0.25, 0.6194], ["Gd", "4c", 0.4253, 0.25, 0.898], ["Zn", "4c", 0.351, 0.25, 0.3095], ["O", "4c", 0.3993, 0.25, 0.5745], ["O", "8d", 0.0684, 0.5058, 0.6685], ["O", "8d", 0.2219, 0.0032, 0.3558]]}}, "measured": ["Measured at an unlisted temperature: a = 12.497 Å, b = 5.776 Å and c = 7.160 Å (Nakamura et al., Journal of the Ceramic Society of Japan 126, 292, 2018; COD 1549362). The relaxed volume is 1.8% larger. In the measured cell, the relaxed fractional coordinates put every atom within 0.05 Å of its measured place."], "notes_on_the_results": {"notes": ["Relaxed BaGd₂ZnO₅: space group Pnma, 36 atoms in the primitive cell, 14.61 Å³ per atom, 7.54 g/cm³", "Neighbours: Ba has 11 O at 2.71 to 3.34 Å and 1 Zn at 3.25 Å. Gd1 and Gd2 have 7 O at 2.34 to 2.46 Å and 1 Zn at 2.86 to 3.11 Å. Zn has 5 O (1 at 2.00, 2 at 2.05 and 2 at 2.16 Å) and 2 Gd at 2.86 and 3.11 Å [ZnO₅ square pyramid]. O1 has 1 Zn at 2.00 Å, 2 Gd at 2.39 and 2.46 Å and 3 Ba (1 at 2.71 and 2 at 2.90 Å). O2 and O3 have 1 Zn at 2.05 to 2.16 Å, 3 Gd at 2.34 to 2.41 Å and 2 Ba at 2.91 to 3.34 Å. The shortest Gd–Gd distance is 3.40 Å and Ba–Gd 3.58 Å.", "Formation energy: −2.807 eV per atom, from bcc Ba (space group Im-3m), hcp Gd (space group P6_3/mmc, antiferromagnetic in PBE, unlike the real metal), hcp Zn (space group P6_3/mmc) and O₂ molecules.", "Magnetism: ferrimagnetic, with no net moment. Its opposed Gd moments are equal, as in an antiferromagnet, and it counts as ferrimagnetic only because no symmetry relates their sites. Spins are opposed in all of the Gd1–Gd2 pairs at 3.40 Å and in all at 3.54 Å. The pairs that O bridges at over 140° are Gd–O–Gd at 4.75 Å (164°), all parallel. The moments within atomic spheres, whose radii are about 0.4 of each atom's shortest bond and so grow with it, are Gd1 6.80, Gd2 −6.80 μB.", "This is the lowest state found from 52 collinear starts. On the structure relaxed from parallel spins, rougher runs with fewer k-points give the states these energies in meV per Gd, by the share of pairs that are opposed: this order (all of Gd1–Gd2 at 3.40 Å, all at 3.54 Å, all at 3.71 Å, none of Gd1–Gd1 at 4.75 Å and all of Gd1–Gd2 at 5.87 Å), −5.1; all of Gd1–Gd2 at 3.40 Å, none at 3.54 Å, all at 3.71 Å, none of Gd1–Gd1 at 4.75 Å and all of Gd1–Gd2 at 5.87 Å, −4.8; all of Gd1–Gd2 at 3.40 Å, all at 3.54 Å, half at 3.71 Å, half of Gd1–Gd1 at 4.75 Å and all of Gd1–Gd2 at 5.87 Å, −4.8; all of Gd1–Gd2 at 3.40 Å, all at 3.54 Å, none at 3.71 Å, all of Gd1–Gd1 at 4.75 Å and all of Gd1–Gd2 at 5.87 Å, −4.4; parallel, 0. With the full k-points, and relaxed only where that promised a gain, this state lies 5.1 meV per Gd below parallel spins. This order promised next to none, so its structure is the one to which the parallel start relaxed. The list leaves out further states, from −4.8 up.", "Band gap (PBE): 2.70 eV, from the top of the valence bands at Γ in the spin of the negative moments to the bottom of the conduction bands at Γ in the other. The least direct gap within one spin is 2.76 eV, at Γ."]}, "run_times": {"this_calculation": ["The learned potential PET-OMat, first guess at the structure, which DFT may not use (36 atoms): 7 s on 4 vCPUs (AMD EPYC).", "PBE single point, 46 runs (36 atoms, spin-polarised): from 20 s (12 k-points, light settings) to 62 s (16 k-points) on 4 vCPUs (AMD EPYC), summing to 23 min.", "PBE single point, 11 runs (spin-polarised): from 11 s (72 atoms, 8 k-points, light settings) to 56 s (36 atoms, 105 k-points) on 16 vCPUs, summing to 4.0 min.", "PBE relaxation (36 atoms, 16 k-points, spin-polarised, 6 steps): 23 s on 16 vCPUs (AMD EPYC).", "PBE single point with band energies, 5 runs (36 atoms, 105 k-points, spin-polarised): from 30 s (bands at 6 k-points) to 75 s (bands at 12 k-points) on 16 vCPUs, summing to 4.6 min.", "Together these used 4.0 vCPU-hours."]}}